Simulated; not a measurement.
{"title": "Si (second layer) + Ge (top layer) → Si (top layer) + Ge (second layer), on H-covered Ge(001)-2×1", "sort": "direct exchange between the top two layers", "process": "epitaxy on Ge from the vapour, or its doping, pretreatment or contamination", "equation": "Si (second layer) + Ge (top layer) → Si (top layer) + Ge (second layer)", "surface": "H-covered Ge(001)-2×1: rows of dimers, eight to a cell. Each dangling bond bears H.", "series": [{"series": "direct exchange between the top two layers, as the cover changes (dopant: Si; crystal: Ge; face: (001)-2×1)", "what_changes": "the cover", "here": "H"}, {"series": "direct exchange between the top two layers, as the dopant changes (crystal: Ge; face: (001)-2×1; cover: H)", "what_changes": "the dopant", "here": "Si"}], "method": {"slab": "The slab has 7 atomic layers, and was built at the bulk's r²SCAN+rVV10 lattice constants. Its lowest two layers are held, as is the underside's ending of H. The top's reconstruction and cover were chosen, and weren't tested against others. For this record DFT relaxed all but the 64 held atoms of the slab's 160 (Ge₁₁₁SiH₄₈), in a periodic cell of 16.00 by 16.00 Å at 90° (2.56 nm²) that is 25 Å high.", "dft": "Plane-wave PAW DFT in our DFT code, with a cutoff of 510 eV (around which the plane waves fade out), the single k-point (0.25, 0.25), Gaussian smearing of 0.02 eV and a dipole correction. Structures were converged on r²SCAN+rVV10's own forces, to 0.03 eV/Å unless a doubt says otherwise, by our optimiser, in which a learned potential only chooses the next point. Each energy is then a single point with a search for lower electronic states, magnetic ones included. The values in HSE06-D3(BJ), rev-vdW-DF2 and RPBE are such single points on r²SCAN+rVV10's structures, and not those methods' own minima or saddles. RPBE has no dispersion term, so can put a state that dispersion binds, as it does a large adsorbed molecule, far too high.", "search": "Paths were searched with the potential PET-MAD (PET-MAD-S 1.6, learned from r²SCAN without spin), with D3(BJ) added. It relaxed 32 chains of images to 2 given ends, and found 32 paths, repeats included. 3 of the lowest paths were then tried in DFT. The record gives one that runs downhill from the gas if there is one, and otherwise the lowest, preferring those without side reactions. Each saddle has a negative curvature in DFT, and was followed down on both sides. A lower path, or another reaction altogether, may exist.", "clusters": "A value “on a cluster” is the slab's in HSE06-D3(BJ), plus the named method's less HSE06-D3(BJ)'s on H30Ge25Si, which is cut from each structure around the reacting atoms, with H on its 24 cut bonds. A gas is its own cluster. Those runs are our DFT code's, all-electron and scalar-relativistic, with the functionals in x2c-TZVPPall with added diffuse functions, and with no counterpoise correction. Whatever the cluster leaves out, such as most of a molecule's binding by dispersion, stays the hybrid's. As a test of the cut, the change from r²SCAN+rVV10 to HSE06-D3(BJ) in the barrier differs by 0.02 eV between cluster and slab, or 1% of that value.", "zero_point_terms": "They are harmonic, from the vibrations of 10 atoms at and around the reacting bonds, with all the others held. Each is for r²SCAN+rVV10's own states, and needn't suit a method whose value is between others.", "warnings": "The optimiser's points go through the program's interface for dynamics, which can warn of a trajectory's energy whenever the search jumps to an unrelated structure. A real change of electronic state at a given structure shows against its single point, and is then listed as a doubt."}, "known_errors": ["This sort of step hasn't been checked against measurements. Where 17 of our saddles' energies from the gas were set against experiments, mostly for small molecules on silicon and metals, r²SCAN+rVV10 was off by 0.38 eV on average (70% of their mean size), and too low in 16. On the same structures the error was 0.30 eV (55%) in rev-vdW-DF2, 0.28 eV (51%) in RPBE.", "In 94 random steps of this kind, a second search with two to four times the tries found a path more than 0.1 eV lower, or one with no barrier, in 6, where barriers averaged 1.0 eV. Six slower ones hadn't ended, and neither search can find a mechanism that wasn't among its routes.", "On our structures, mostly of non-metals, VASP's single points repeated 133 of r²SCAN+rVV10's barriers to 0.008 eV on average (1% of their mean size), and 159 reaction energies to 0.012 eV (1%). A finer k-mesh moved such values by under 0.01 eV on average (under 1%), and by 0.17 eV at most.", "Energies are electronic ones, extrapolated to no smearing, with no zero-point, thermal or entropy terms and no spin–orbit coupling. They hold for this slab and coverage, and the slab's size wasn't varied for this case."], "reacting_bonds": {"site_and_mechanism": "the two bonded atoms swap places directly, with no adatom or vacancy to help"}, "outcome": "4 saddles were found on the path.", "values": [{"quantity": "barrier", "definition": "The energy of saddle 3 less that of the surface before the step. It's the path's largest rise from a minimum to a later saddle.", "eV": {"r²SCAN+rVV10": 3.08, "HSE06-D3(BJ)": 3.19, "rev-vdW-DF2": 2.52, "RPBE": 2.56, "ωB97M-V on a cluster": 3.26}, "agreement": "The slab's 3 methods with dispersion span 0.67 eV, or 22% of r²SCAN+rVV10's value.", "zero_point_term_to_add_eV": {"r²SCAN+rVV10": -0.06}}, {"quantity": "reverse barrier", "definition": "The energy of saddle 3 less that of the path's end. It's the largest such rise on the way back from the path's end.", "eV": {"r²SCAN+rVV10": 3.21, "HSE06-D3(BJ)": 3.31, "rev-vdW-DF2": 2.66, "RPBE": 2.68, "ωB97M-V on a cluster": 3.41}, "agreement": "The slab's 3 methods with dispersion span 0.65 eV, or 20% of r²SCAN+rVV10's value.", "zero_point_term_to_add_eV": {"r²SCAN+rVV10": -0.07}}, {"quantity": "reaction energy", "definition": "The energy of the path's end less that of the surface before the step. It's negative where the step releases energy. The product is the minimum in which this path ends, and may not be the lowest.", "eV": {"r²SCAN+rVV10": -0.13, "HSE06-D3(BJ)": -0.12, "rev-vdW-DF2": -0.13, "RPBE": -0.12, "ωB97M-V on a cluster": -0.15}, "agreement": "The slab's 3 methods with dispersion agree on the sign, and span 0.01 eV, or 8% of r²SCAN+rVV10's value. RPBE, without dispersion, has the same sign as r²SCAN+rVV10.", "zero_point_term_to_add_eV": {"r²SCAN+rVV10": 0.01}}], "rate_constants": {"about": "log₁₀ of rates in s⁻¹ over one saddle at one site, by harmonic transition-state theory. Each takes its method's energies, and r²SCAN+rVV10's quantum vibrations of the atoms that the zero-point terms cover, with those under 50 cm⁻¹ raised to that. The spread is that of the methods with dispersion. It isn't the whole error, since tunnelling, other paths, anharmonic motion and the other atoms' entropy are left out. None is given where a barrier is too low for the theory, or from a molecule that the method binds by under 3kT. They haven't been checked against measurements, and aren't rates of growth or etching.", "tables": [{"of": "From the surface before the step over saddle 3.", "rates": [{"celsius": 300, "log10_per_second": {"r²SCAN+rVV10": -12.6, "HSE06-D3(BJ)": -13.6, "rev-vdW-DF2": -7.7, "RPBE": -8.0, "ωB97M-V on a cluster": -14.2}, "spread_in_decades": 6.5}, {"celsius": 400, "log10_per_second": {"r²SCAN+rVV10": -8.6, "HSE06-D3(BJ)": -9.4, "rev-vdW-DF2": -4.4, "RPBE": -4.7, "ωB97M-V on a cluster": -10.0}, "spread_in_decades": 5.6}, {"celsius": 500, "log10_per_second": {"r²SCAN+rVV10": -5.6, "HSE06-D3(BJ)": -6.3, "rev-vdW-DF2": -2.0, "RPBE": -2.2, "ωB97M-V on a cluster": -6.9}, "spread_in_decades": 4.9}]}, {"of": "Backwards from the path's end over saddle 3.", "rates": [{"celsius": 300, "log10_per_second": {"r²SCAN+rVV10": -13.7, "HSE06-D3(BJ)": -14.6, "rev-vdW-DF2": -8.8, "RPBE": -9.0, "ωB97M-V on a cluster": -15.5}, "spread_in_decades": 6.7}, {"celsius": 400, "log10_per_second": {"r²SCAN+rVV10": -9.5, "HSE06-D3(BJ)": -10.3, "rev-vdW-DF2": -5.4, "RPBE": -5.6, "ωB97M-V on a cluster": -11.0}, "spread_in_decades": 5.6}, {"celsius": 500, "log10_per_second": {"r²SCAN+rVV10": -6.4, "HSE06-D3(BJ)": -7.1, "rev-vdW-DF2": -2.8, "RPBE": -3.0, "ωB97M-V on a cluster": -7.7}, "spread_in_decades": 4.9}]}]}, "states": {"about": "All of these are r²SCAN+rVV10's, unless a key names another method. An atom's number is its place in the cell, and a bonded neighbour is any atom within about 1.3 times the sum of the covalent radii, which at a saddle can be a mere contact. Energies count from the surface before the step, with any arriving gas far away. An imaginary wavenumber is from DFT's curvature along a direction that the optimiser's model gave, so its size is a lower limit. Stiff vibrations are the harmonic ones above 1300 cm⁻¹, of the atoms around the reacting bonds alone. Bader's charges are left out where their basins were doubtful, and on a slab with covalent bonds between like atoms, where their signs can mislead. Löwdin's are on another scale, and are too positive by the electrons that their orbitals miss, as their mean shows. A slab's gap and edges are those of the whole thin slab at its k-points, surface states and underside included, so they aren't the material's own. Those points omit Γ, so they can overstate even the slab's gap, and serve only to compare states. The dipole is the whole cell's, and is positive where its positive end is on top.", "in_order": [{"state": "the surface before the step", "is": "a minimum", "energy_eV": 0.0, "stiff_vibrations_per_cm": [2049, 2053, 2057], "bonded_neighbours_Å": {"Si23": "Ge39 2.40, Ge11 2.40, Ge7 2.40, Ge38 2.44", "Ge11": "H159 1.54, Si23 2.40, Ge27 2.45, Ge12 2.50"}, "loewdin_charges_e": {"Si23": 0.12, "Ge11": 0.07, "mean of all atoms": 0.03}, "gap_eV": {"r²SCAN+rVV10": 1.78, "HSE06-D3(BJ)": 2.17}, "band_edges_from_the_vacuum_eV": {"r²SCAN+rVV10": {"highest_filled": -5.12, "lowest_empty": -3.33}, "HSE06-D3(BJ)": {"highest_filled": -5.29, "lowest_empty": -3.12}}, "dipole_e_Å": 0.2}, {"state": "the path's start", "is": "a minimum", "energy_eV": 0.0}, {"state": "saddle 1", "is": "a saddle", "energy_eV": 1.38, "imaginary_wavenumber_per_cm": 542, "stiff_vibrations_per_cm": [1727, 2042, 2047], "bonded_neighbours_Å": {"Si23": "Ge39 2.39, Ge7 2.42, Ge38 2.45, Ge11 2.77", "Ge11": "H159 1.60, Ge27 2.47, Ge12 2.52, Si23 2.77"}, "loewdin_charges_e": {"Si23": 0.17, "Ge11": -0.03, "mean of all atoms": 0.03}, "gap_eV": {"r²SCAN+rVV10": 1.71, "HSE06-D3(BJ)": 2.08}, "dipole_e_Å": 0.14}, {"state": "intermediate 1", "is": "a minimum", "energy_eV": 1.11, "other_bonds_since_the_reactants": "Si23–H159 formed, and Ge11–Si23 parted"}, {"state": "saddle 2", "is": "a saddle", "energy_eV": 2.11, "imaginary_wavenumber_per_cm": 246, "stiff_vibrations_per_cm": [2029, 2057, 2064], "bonded_neighbours_Å": {"Si23": "H159 1.50, Ge7 2.39, Ge38 2.44, Ge39 2.67, Ge11 2.68", "Ge11": "Ge12 2.50, Ge27 2.51, Si23 2.68"}, "loewdin_charges_e": {"Si23": 0.12, "Ge11": 0.01, "mean of all atoms": 0.03}, "gap_eV": {"r²SCAN+rVV10": 0.66, "HSE06-D3(BJ)": 1.04}, "dipole_e_Å": 0.11, "other_bonds_since_the_reactants": "Si23–H159 formed, and Ge11–H159 parted"}, {"state": "intermediate 2", "is": "a minimum", "energy_eV": 1.17, "other_bonds_since_the_reactants": "Ge11–Ge39 and Si23–H159 formed, and Ge11–H159 and Si23–Ge39 parted"}, {"state": "saddle 3", "is": "a saddle", "energy_eV": 3.08, "imaginary_wavenumber_per_cm": 82, "stiff_vibrations_per_cm": [1877, 2043, 2157], "bonded_neighbours_Å": {"Si23": "H159 1.49, Ge11 2.28, Ge7 2.35", "Ge11": "Si23 2.28, Ge39 2.51, Ge38 2.62, Ge27 2.62"}, "loewdin_charges_e": {"Si23": 0.4, "Ge11": 0.01, "mean of all atoms": 0.03}, "gap_eV": {"r²SCAN+rVV10": 0.65, "HSE06-D3(BJ)": 0.96}, "dipole_e_Å": 0.1, "other_bonds_since_the_reactants": "Ge11–Ge38, Ge11–Ge39 and Si23–H159 formed, and Ge11–Ge12, Ge11–H159, Si23–Ge38 and Si23–Ge39 parted"}, {"state": "intermediate 3", "is": "a minimum", "energy_eV": 1.8, "other_bonds_since_the_reactants": "Ge11–Ge38, Ge11–Ge39, Ge12–Si23 and Si23–H159 formed, and Ge11–Ge12, Ge11–H159, Si23–Ge38 and Si23–Ge39 parted"}, {"state": "saddle 4", "is": "a saddle", "energy_eV": 2.5, "imaginary_wavenumber_per_cm": 126, "stiff_vibrations_per_cm": [2016, 2040, 2185], "bonded_neighbours_Å": {"Si23": "H159 1.49, Ge11 2.28, Ge12 2.47, Ge7 2.60", "Ge11": "Si23 2.28, Ge39 2.44, Ge38 2.45, Ge7 3.03"}, "loewdin_charges_e": {"Si23": 0.31, "Ge11": 0.12, "mean of all atoms": 0.03}, "gap_eV": {"r²SCAN+rVV10": 0.78, "HSE06-D3(BJ)": 1.09}, "dipole_e_Å": 0.18, "other_bonds_since_the_reactants": "Ge7–Ge11, Ge11–Ge38, Ge11–Ge39, Ge12–Si23 and Si23–H159 formed, and Ge11–Ge12, Ge11–Ge27, Ge11–H159, Si23–Ge38 and Si23–Ge39 parted"}, {"state": "the path's end", "is": "a minimum", "energy_eV": -0.13, "stiff_vibrations_per_cm": [2051, 2053, 2157], "bonded_neighbours_Å": {"Si23": "H159 1.49, Ge27 2.40, Ge11 2.40, Ge12 2.45", "Ge11": "Si23 2.40, Ge39 2.45, Ge7 2.45, Ge38 2.48"}, "loewdin_charges_e": {"Si23": 0.22, "Ge11": -0.02, "mean of all atoms": 0.03}, "gap_eV": {"r²SCAN+rVV10": 1.77, "HSE06-D3(BJ)": 2.16}, "dipole_e_Å": 0.2, "other_bonds_since_the_reactants": "Ge7–Ge11, Ge11–Ge38, Ge11–Ge39, Ge12–Si23, Si23–Ge27 and Si23–H159 formed, and Ge7–Si23, Ge11–Ge12, Ge11–Ge27, Ge11–H159, Si23–Ge38 and Si23–Ge39 parted"}]}, "structures": {"about": "Positions in Å of the reacting groups and the atoms that hold them, with the vacuum along +z. The slab is periodic in its plane, so two bonded atoms may be printed a cell apart. The minima and saddles are r²SCAN+rVV10's.", "the path's start": "Ge7 8.73 4.04 15.29; Ge11 8.73 7.96 15.29; Ge12 11.23 7.99 15.32; Si23 8.14 6.00 14.04; Ge27 8.11 9.99 14.07; Ge38 6.04 6.00 12.79; Ge39 9.99 6.00 12.51; H159 8.19 7.94 16.73", "saddle 1": "Ge7 8.73 4.07 15.27; Ge11 8.77 8.22 15.68; Ge12 11.25 7.95 15.35; Si23 8.17 6.07 14.04; Ge27 8.09 9.95 14.05; Ge38 6.05 6.02 12.81; Ge39 10.01 6.02 12.51; H159 7.86 6.91 15.75", "saddle 2": "Ge7 8.73 3.93 15.33; Ge11 8.92 7.97 15.61; Ge12 11.40 8.11 15.33; Si23 7.85 5.90 14.28; Ge27 8.23 9.87 14.12; Ge38 6.01 5.92 12.68; Ge39 9.96 6.17 12.67; H159 6.86 6.41 15.29", "saddle 3": "Ge7 8.93 3.61 15.69; Ge11 8.14 7.13 13.92; Ge12 11.46 7.97 15.78; Si23 7.77 5.65 15.62; Ge27 8.08 9.75 13.87; Ge38 6.00 6.09 12.82; Ge39 10.03 6.13 12.62; H159 6.73 5.89 16.66", "saddle 4": "Ge7 9.15 4.15 15.65; Ge11 8.06 6.29 13.80; Ge12 11.32 7.73 15.42; Si23 9.09 6.74 15.79; Ge27 8.01 9.72 14.30; Ge38 5.89 6.05 12.69; Ge39 10.08 5.97 12.47; H159 8.28 7.11 16.98", "the path's end": "Ge7 8.75 4.02 15.33; Ge11 8.12 6.03 14.07; Ge12 11.21 8.00 15.32; Si23 8.76 8.00 15.29; Ge27 8.12 9.97 14.07; Ge38 6.00 6.00 12.78; Ge39 10.00 6.00 12.51; H159 8.24 8.00 16.69"}, "run_times": ["r²SCAN+rVV10 relaxation in our DFT code, with the learned potential PET-MAD choosing the steps, 4 runs (160 atoms): 82 to 129 s each on 16 vCPUs (AMD EPYC).", "r²SCAN+rVV10 single point in our DFT code, with a search for lower electronic states, 13 runs (160 atoms): 174 to 577 s each on 16 vCPUs (AMD EPYC, Intel Xeon).", "search for the step's paths with the learned potential PET-MAD and D3(BJ) (160 atoms): 7,552 s on 16 vCPUs (AMD EPYC).", "r²SCAN+rVV10 search for saddles and their ends in our DFT code, with the learned potential PET-MAD choosing the steps (160 atoms): 5,266 s on 16 vCPUs (AMD EPYC).", "rev-vdW-DF2 single point in our DFT code, with a search for lower electronic states (160 atoms): 177 s on 16 vCPUs (AMD EPYC).", "RPBE single point in our DFT code, with a search for lower electronic states (160 atoms): 195 s on 16 vCPUs (AMD EPYC).", "HSE06-D3(BJ) single point in our DFT code, with a search for lower electronic states (160 atoms): 38 s on one H100.", "rev-vdW-DF2 single points on 5 structures in our DFT code, with a search for lower electronic states (160 atoms): 1,111 s on 16 vCPUs (AMD EPYC).", "RPBE single points on 5 structures in our DFT code, with a search for lower electronic states (160 atoms): 1,318 s on 16 vCPUs (AMD EPYC).", "HSE06-D3(BJ) single points on 5 structures in our DFT code, with a search for lower electronic states (160 atoms): 559 s on one H200.", "r²SCAN+rVV10 force constants by finite differences in our DFT code, 6 runs (160 atoms): 1,701 to 2,196 s each on 16 vCPUs (AMD EPYC, Intel Xeon).", "single points of a molecule or a capped cluster in HSE06-D3(BJ), ωB97M-V, r²SCAN+rVV10, in a triple-zeta basis, in our DFT code, 6 runs (56 atoms): 173 to 233 s each on 16 vCPUs (AMD EPYC)."]}